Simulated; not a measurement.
{"formula": "K2Pt(CO3)2", "space_group": "C2/m", "property": "relaxed structure and formation energy", "method": {"name": "r²SCAN", "program": "dft", "known_error": "On oxides and halides in our tests, it missed measured formation enthalpies by 0.07 eV per atom and volumes by 1% on average. Its competing phases and elements may have used any of our builds. Put on one zero, their energies agreed within 0.13 meV per atom in nine of ten, but about one magnetic run in fifty ended in another state."}, "notes": ["A learned potential took the relaxation's first steps, and DFT finished it. No distortion of lower symmetry was looked for, except any that an order of spins or orbitals brings, so the crystal may be unstable against one.", "The values with spin–orbit coupling rest on a further run, with no atom moved. All the others leave it out.", "The hull is built from a list of measured and predicted phases of these elements, in the same method. Most of those were relaxed by a learned potential and then loosely by DFT, which in a few left the potential's cell as it was.", "In our tests the cohesive energies of 22 transition metals missed by 0.4 eV per atom on average, and a compound carries its elements' errors in proportion.", "A label such as O1 counts that element's sites, in the structure's order.", "The formation energy is relative to bcc K, fcc Pt, graphite and O₂ molecules.", "Our list of phases has no other structure of this formula, so none was compared.", "In our tests on compounds of Rh, Ir, Pd, Pt or Au with oxygen or a halogen, the gap in r²SCAN was typically 30 to 50% narrower than HSE06's, which may itself be too wide."], "values": {"formation_energy_eV_per_atom": -1.516, "energy_above_hull_meV_per_atom": 22, "cohesive_energy_eV_per_atom": 5.12, "band_gap_eV": 1.7, "gap_is_direct": false, "least_direct_gap_eV": 1.73, "density_g_per_cm3": 4.17, "volume_Å3_per_atom": 14.23, "magnetic_order": "none", "formation_energy_with_spin_orbit_eV_per_atom": -1.514, "band_gap_with_spin_orbit_eV": 1.73, "least_direct_gap_with_spin_orbit_eV": 1.76, "dimensions_of_bonding": 3, "is_polar": false, "nearest_neighbours_Å": {"C–O": 1.24, "Pt–O": 2.03, "K–O": 2.72}, "neighbours": {"K": "7 O at 2.72 to 2.84 Å [2 more O at 3.43 Å]", "Pt": "4 O at 2.03 Å [PtO₄ square]", "C": "3 O (1 at 1.24 and 2 at 1.32 Å)", "O1": "1 C at 1.24 Å and 3 K (1 at 2.72 and 2 at 2.84 Å)", "O2": "1 C at 1.32 Å, 1 Pt at 2.03 Å (C–O–Pt 117°) and 2 K at 2.81 and 2.82 Å"}, "shortest_distances_of_other_pairs_Å": {"K–Pt": 3.41}, "lowest_mixture_of_other_formulas": [{"formula": "K2C2O5", "space_group": "P2_1", "share_of_atoms": 0.818, "formation_energy_eV_per_atom": -1.768, "structure_is_from": "our own calculations"}, {"formula": "Pt3O4", "space_group": "Pm-3n", "share_of_atoms": 0.159, "formation_energy_eV_per_atom": -0.575, "structure_is_from": "the Materials Project"}, {"formula": "Pt", "share_of_atoms": 0.023}], "energy_above_that_mixture_meV_per_atom": 22}, "structure": {"cell": {"a": 11.438, "b": 5.02, "c": 6.089, "beta": 116.47}, "sites": [["K", "4i", 0.1956, 0, 0.7109], ["Pt", "2a", 0, 0, 0], ["C", "4i", 0.4976, 0, 0.7654], ["O", "4i", 0.3845, 0, 0.1826], ["O", "8j", 0.072, 0.281, 0.2672]], "relaxed_in": "r²SCAN", "before_relaxation": {"source": "a calculated one from the Alexandria database", "space_group": "C2/m", "cell": {"a": 11.764, "b": 5.071, "c": 6.281, "beta": 117.34}, "sites": [["K", "4i", 0.1963, 0, 0.7122], ["Pt", "2a", 0, 0, 0], ["C", "4i", 0.4967, 0, 0.7686], ["O", "4i", 0.3873, 0, 0.1817], ["O", "8j", 0.0725, 0.2814, 0.2637]]}}, "notes_on_the_results": {"notes": ["Through its 4 O, Pt shares corners with 4 C. Through its 3 O, C shares corners with 2 Pt. That count leaves out K.", "The relaxed crystal is itself among the listed phases, one from Alexandria.", "No moments survive from a start with parallel spins.", "The band gap is indirect, from the zone-boundary point k = (0.5, 0.5, −0.5) to the zone-boundary point k = (0.5, 0.5, 0). The least direct gap lies at the zone-boundary point k = (0.5, 0.5, 0). Here k is in the reciprocal axes of the conventional cell."]}, "run_times": {"relaxation_and_ground_state": ["The learned potential PET-MAD, first guess at the structure, which DFT may not use (11 atoms): 17 s on 4 vCPUs (AMD EPYC).", "r²SCAN single point, 3 runs (11 atoms): from 5 s (48 k-points) to 11 s (240 k-points) on 4 vCPUs (AMD EPYC), summing to 26 s.", "r²SCAN relaxation (11 atoms, 60 k-points, 6 steps): 10 s on 4 vCPUs (AMD EPYC).", "r²SCAN single point with band energies, 2 runs (11 atoms, 60 k-points): 7 s (bands at 17 k-points) and 13 s (bands at 114 k-points) on 4 vCPUs (AMD EPYC).", "r²SCAN+SOC single point with band energies (11 atoms, 48 k-points, bands at 12 k-points): 4 s on 16 vCPUs (AMD EPYC).", "Together these used 5.9 vCPU-minutes."]}}